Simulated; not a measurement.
{"formula": "LaMn3Sc4O12", "space_group": "Im-3", "property": "orbital make-up of the electronic states", "method": {"name": "r²SCAN+U (U = 1.7 eV on Mn), with Löwdin's projections of the states", "program": "our DFT code", "known_error": "In our tests on eleven compounds of Cr to Ni, VASP's U, which acts on other orbitals than our DFT code's, gave the d states 1 to 9 points more of the valence edge, in one made the lowest empty state another band's, and moved the d states' centre up by up to 0.4 eV and the anion's p down by up to 0.6 in the five where those were compared, while another choice of orbitals often changes a share by 10 to 60% of itself."}, "notes": ["Our DFT code projects the states on free atoms' orbitals, made orthogonal by Löwdin's method, and our own script averages over energy, so counts and shares are approximate.", "A shell's centre is the mean energy of the middle 80% of its filled states, over all its element's atoms, and its marks are the means around their 10% and 90% points. Its count includes its share of the bonds, so a formally empty shell has one too.", "What a shell has below the lowest energy that is counted, as in the 2s bands of N, O and F, is left out, so its count can be short.", "Energies are from the valence-band top, and states are counted down to −12 eV. A shell may have gaps between its marks, so its centre is a mean and needn't be a level. Weight in a distant band can pull a mark far out, and the centre too.", "The U lowers the filled states of the shell that it acts on and raises the empty ones, so these figures depend on its size.", "The shares of the highest filled and the lowest empty state are means over any states that are degenerate with them. Those within 0.3 eV can differ, since a flatter band nearby can outweigh that state.", "The rest of the states lies in shells that aren't named, such as most elements' outer s, or in no orbital, as between the atoms. Most metals' empty p shells aren't projected on, so their neighbours' counts and shares take in part of that weight.", "The d shells of La and Sc are wide enough to take in part of the neighbours' states, so their weight in the filled states can be too high.", "The f shell of La is empty in the free atom, so its count is mixed in from other states, and its weight in the filled states depends much on the projection.", "The remaining notes are on the crystal's structure and ground state.", "In our tests on oxides, the gap in r²SCAN with a U missed measured ones by 0.5 eV on average, and was about as often too wide as too narrow.", "r²SCAN+U can choose the wrong magnetic order, or give one to a crystal that really has none."], "caution": "The crystal's structure or ground state is in some doubt; see the notes after the results.", "values": {"filled_shells": {"La 5d": {"electrons_per_atom": 1.1, "centre_eV": -2.32, "lower_mark_eV": -4.1, "upper_mark_eV": -0.6}, "La 4f": {"electrons_per_atom": 0.2, "centre_eV": -1.35, "lower_mark_eV": -3.6, "upper_mark_eV": -0.3}, "Mn 3d": {"electrons_per_atom": 4.9, "centre_eV": -2.98, "lower_mark_eV": -4.5, "upper_mark_eV": -0.7}, "Sc 3d": {"electrons_per_atom": 1.2, "centre_eV": -2.54, "lower_mark_eV": -4.1, "upper_mark_eV": -0.8}, "O 2p": {"electrons_per_atom": 5.0, "centre_eV": -2.03, "lower_mark_eV": -4.0, "upper_mark_eV": -0.4}}, "shares_within_0.3_eV_of_the_valence_band_top_percent": {"O 2p": 88, "Mn 3d": 7, "Sc 3d": 2, "La 5d": 1, "the rest": 2}, "shares_within_0.3_eV_of_the_conduction_band_bottom_percent": {"Mn 3d": 47, "O 2p": 34, "Sc 3d": 11, "La 5d": 2, "La 4f": 1, "the rest": 6}, "shares_of_the_highest_filled_state_percent": {"O 2p": 82, "Mn 3d": 14, "Sc 3d": 1, "La 4f": 1, "the rest": 3}, "shares_of_the_lowest_empty_state_percent": {"Mn 3d": 46, "O 2p": 29, "Sc 3d": 15, "La 5d": 4, "the rest": 6}}, "structure": {"cell": {"a": 7.711}, "sites": [["La", "2a", 0, 0, 0], ["Mn", "6b", 0, 0.5, 0.5], ["Sc", "8c", 0.25, 0.25, 0.25], ["O", "24g", 0, 0.1655, 0.3131]], "relaxed_in": "r²SCAN+U (U = 1.7 eV on Mn)", "starting_structure": "a calculated one from the Alexandria database"}, "ground_state": {"method": "r²SCAN+U", "program": "our DFT code", "energy_above_hull_meV_per_atom": 52, "magnetic_order": "antiferromagnetic"}, "notes_on_the_results": {"notes": ["The remaining notes are on the crystal's structure and ground state.", "The electrons with a U may settle in several states, and this is the lowest that a search found in this cell."]}, "run_times": {"this_property": ["Our DFT code, r²SCAN+U single point with density of states (40 atoms, 4×4×4 k-mesh, 8×8×8 k-mesh for the density of states, spin-polarised): 1.7 min on 16 vCPUs (AMD EPYC)."]}}